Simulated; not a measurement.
{"formula": "BaAg2ScSe4", "space_group": "I222", "property": "electric field gradients and quadrupole couplings", "method": {"name": "r²SCAN+rVV10", "program": "dft", "known_error": "In our tests on 74 crystals, 83 quadrupole couplings of various elements lay typically 10% from the measured ones, and within 25% four times in five, though small ones can be far off."}, "notes": ["The gradients are for atoms at rest. Vzz is the tensor's principal value of largest size. A coupling is the size of eQVzz/h, for the isotope's tabulated quadrupole moment Q (Stone, IAEA, INDC(NDS)-0833, 2021)."], "caution": "Some of these results are doubtful; see the notes after them.", "values": {"sites": {"Ag": {"Vzz_1e21_V_per_m2": -7.82, "asymmetry": 0.84}, "Ba": {"Vzz_1e21_V_per_m2": -2.86, "asymmetry": 0.26, "isotope": "137Ba", "quadrupole_coupling_size_MHz": 16.3, "highest_NQR_line_MHz": 8.26}, "Sc": {"Vzz_1e21_V_per_m2": 1.56, "asymmetry": 0.42, "Vzz_axis": "along a", "isotope": "45Sc", "quadrupole_coupling_size_MHz": 8.3, "highest_NQR_line_MHz": 1.75}, "Se": {"Vzz_1e21_V_per_m2": 25.2, "asymmetry": 0.14}}}, "structure": {"cell": {"a": 6.954, "b": 7.347, "c": 8.293}, "sites": [["Ag", "4i", 0, 0, 0.3191], ["Ba", "2b", 0.5, 0, 0], ["Sc", "2d", 0, 0.5, 0], ["Se", "8k", 0.2053, 0.2906, 0.1787]], "relaxed_in": "r²SCAN+rVV10", "starting_structure": "a calculated one from the Alexandria database"}, "ground_state": {"method": "r²SCAN+rVV10", "program": "dft", "energy_above_hull_meV_per_atom": 117, "magnetic_order": "none"}, "notes_on_the_results": {"notes": ["At Ag, Ba and Se, a coarser mesh of k-points may change the gradient by up to a quarter, or by 0.04 × 10²¹ V/m² where it is small.", "Where the asymmetry is near 1, Vzz's sign and axis say little."]}, "run_times": {"this_property": ["r²SCAN+rVV10 single point with electric field gradients, 2 runs (8 atoms): 36 s (2,000 k-points) and 39 s (10×10×10 k-mesh) on 16 vCPUs."]}}